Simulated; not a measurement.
{"formula": "Sr4Zr3TiO12", "space_group": "P-1", "property": "point defect", "of": {"defect": "Ti on Zr's site", "site": ["Zr", "1a", 0, 0, 0]}, "method": {"name": "HSE06 supercell at one k-point, with the atoms held where r²SCAN left them after a search in PBEsol, and corrected for its size", "program": "VASP 6.6.1, with our DFT code for the band gap and the permittivities, and pydefect 0.10.1 for the correction", "known_error": "This sort of defect wasn't checked systematically, but donors' levels deeper than 0.1 eV were 0.3 eV from measured ones on average, and anion vacancies' 0.5 eV."}, "notes": ["Where Ti has a partly filled d or f shell, its levels are less sure, since its structures and spins come from semilocal functionals, and a hybrid too can misplace such a shell.", "An electron that might trap itself beside it wasn't sought. This Ti has no valence electron left to give once the defect's charge is 0, so at +2 the further holes are on the host's atoms. Only the nearest neighbours are listed, so longer bonds may be left out.", "In such a compound of Ti, HSE06's gap may be too wide as well as too narrow, and the levels' depths err with it.", "The remaining notes are on the crystal's structure and ground state.", "In a wide-gap oxide of Ti, V, Nb, Ta, Mo or W, the gap in r²SCAN is typically 0 to 15% below the measured edge of absorption, by our tests."], "caution": "Some of these results are doubtful; see the notes after them.", "values": {"host_band_gap_eV": 4.24, "stable_charges": null, "transition_levels": [{"charges": "+2/0", "above_valence_band_eV": null, "below_conduction_band_eV": null}]}, "structure": {"cell": {"a": 5.736, "b": 5.742, "c": 8.138, "alpha": 89.94, "beta": 89.97, "gamma": 89.94}, "sites": [["Sr", "2i", 0.0022, 0.4805, 0.7416], ["Sr", "2i", 0.4975, 0.9778, 0.7421], ["Zr", "1a", 0, 0, 0], ["Zr", "1b", 0, 0, 0.5], ["Zr", "1e", 0.5, 0.5, 0], ["Ti", "1h", 0.5, 0.5, 0.5], ["O", "2i", 0.0636, 0.9849, 0.2511], ["O", "2i", 0.2023, 0.7017, 0.9663], ["O", "2i", 0.2417, 0.7264, 0.5309], ["O", "2i", 0.2735, 0.241, 0.5287], ["O", "2i", 0.2985, 0.2022, 0.9694], ["O", "2i", 0.4424, 0.4916, 0.2592]], "relaxed_in": "r²SCAN", "starting_structure": "a calculated one from the Materials Project"}, "ground_state": {"method": "r²SCAN", "program": "our DFT code", "energy_above_hull_meV_per_atom": 14, "magnetic_order": "none"}, "notes_on_the_results": {"notes": ["Charges from +2 to −2 were calculated, in a supercell of 80 atoms whose images lie 11.5 Å apart. There, at one mean-value k-point, away from Γ, VASP relaxed 18 defect structures with PBEsol, and then, with r²SCAN, the best at each charge that the defect held. A relaxation stops, often at its first step in the second functional, once it is predicted to gain under 4 meV more in the first or 8 meV in the second, and that gain is counted. One that runs out of steps may have up to 50 meV left. The size correction (after Kumagai and Oba) uses a static permittivity of 65 to over 200 by axis. Of three sites it is on the one that is lowest at a charge of 0, by 0.08 and 0.14 eV in PBEsol. Its other charges were started only there, and on another site its levels may differ.", "VASP then ran HSE06 on three of the defect's structures and on the perfect cell, with the atoms held. Those are the states that were stable in r²SCAN or might become so, with any other spin that lay lowest in PBEsol but that neither of the two could hold, and the hybrid hasn't tested any other charge. The valence-band top is the perfect cell's highest level, moved by r²SCAN's step from its k-point to the true top, and the gap of 4.2 eV is HSE06's by our DFT code.", "The study in r²SCAN has these doubts. A hole traps itself beside it by 0.69 eV, and in the perfect crystal by 0.68 eV, so the defect hardly binds it, and the energy and levels at a charge of +1 aren't counted. Whether a charge more positive than 0 is stable isn't known, since that turns on an energy that this method can't give. The hybrid ran only on its structures, so a level beside a charge of +1 isn't settled here either.", "As the Fermi level rises through the gap, the defect's charge seems to go from +2 to 0. (+2/0) isn't settled, and came out 0.68 eV above the valence-band top and 3.56 eV below the conduction-band bottom. It takes more than one electron at once (negative U), and there the charge +1 lies 0.18 eV higher. No negative state was found to be stable in the gap.", "Counting from the valence-band top, the study from r²SCAN's energies, in the same gap, has (+2/+1) unsettled at 0.47 eV; (+1/0) at 0.69 eV. That study's energy at a charge of +1 isn't plain r²SCAN's, whose self-interaction tends to spread a carrier. The trapped hole's energy is taken from its orbital, as calculated in the same structure without that carrier. Not all of that study's levels are settled.", "At a charge of 0, it has 6 O at 1.99 Å, where Zr had 6 O at 2.08 Å. At a charge of +2, it has 6 O at 1.84 to 2.07 Å, where Zr had 6 O at 2.08 Å, and 2 O atoms have moved 0.7 to 0.9 Å off their sites, and two O have formed a bond of 1.53 Å.", "At a charge of +2, HSE06 leaves a force of 1.0 eV/Å, net of any in the perfect cell, on an atom, so that state might gain up to some tenths of an eV by relaxing. With self-interaction taken out, the study in r²SCAN traps a hole 0.69 eV from the valence-band top, at a charge of +1. Methods can differ by half an eV or more on such a carrier, even on one structure."]}, "run_times": {"this_property": ["Our DFT code, r²SCAN single point (20 atoms, 36 k-points): 22 s on 4 vCPUs (Intel Xeon Platinum 8488C).", "Our DFT code, HSE06 single point (20 atoms, 24 k-points): 62 s on 16 vCPUs (AMD EPYC).", "Our DFT code, r²SCAN single point with band energies (20 atoms, 64 k-points, bands at 4 k-points): 23 s on 4 vCPUs (Intel Xeon Platinum 8488C).", "Our DFT code, r²SCAN DFPT Γ-point phonons, permittivity and Born charges with their ground state (20 atoms, 36 k-points, further k-points of its own for the field's response): 3.0 min on 4 vCPUs (Intel Xeon 6975P-C).", "Our DFT code, r²SCAN DFPT Γ-point phonons with their ground state (20 atoms, 150 k-points): 2.1 min on 16 vCPUs (AMD EPYC).", "pydefect, finite-size charge corrections, 20 runs: 2 to 5 s each on 4 vCPUs (AMD EPYC), summing to 55 s.", "Its runs, timed or not, include those on the perfect crystal, and the semilocal search for the defect's structures."]}}